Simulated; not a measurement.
{"series": "The ions of MoClₙ(CO)3, in the gas", "what_changes": "the number of Cl ligands, n", "about": "These values are gathered from the members' own records, and the series may have further members that aren't given here. A pair of members is compared in the methods that have both. The methods disagree on it if two put it in opposite orders, each by more than any stated margin, and it's otherwise too close to tell if one is within that margin. Signs are counted likewise. A percentage is null where the mean size is within the margin. Agreement between methods doesn't show that they're right.", "quantities": [{"quantity": "the vertical ionisation energy, in eV", "methods_and_checks": ["Single points in PySCF, in a triple-zeta basis with diffuse functions (quadruple zeta for CCSD(T)), on ωB97X-D3(BJ) structures, with a shared spin–orbit shift and, unless the value is vertical, zero-point energy. A member may never have been made. The check that follows covers only the members that are marked as within it. On 24 measured vertical ionisation energies of transition metals' compounds (d⁰ and d¹⁰ halides and oxides, metallocenes and two carbonyls), ωB97M-V is off by a mean of 0.22 eV (2.3%), which passes the limit of 5% that was set beforehand, as do its trends."], "members": [{"member": "Mo(CO)3", "note": "It's within the check.", "ωB97M-V": 8.07, "PBE0-D3(BJ)": 8.3, "r²SCAN-D4": 8.34, "B2GP-PLYP-D3(BJ)": 8.45, "CCSD(T)": 8.31}, {"member": "MoCl(CO)3", "ωB97M-V": 8.68, "PBE0-D3(BJ)": 8.78, "r²SCAN-D4": 8.76, "B2GP-PLYP-D3(BJ)": 8.89, "CCSD(T)": 8.79}, {"member": "MoCl2(CO)3", "note": "The methods disagree on the spin of MoCl2(CO)3: the triplet is lower in ωB97M-V, by up to 0.08 eV. The relaxed MoCl2(CO)3 is taken as the singlet in every method.", "ωB97M-V": 8.77, "PBE0-D3(BJ)": 8.81, "r²SCAN-D4": 8.75, "B2GP-PLYP-D3(BJ)": 8.84}], "agreement": {"margin": 0.05, "all methods": {"on_each_member's_sign": {"agree": 3, "disagree": 0}, "on_each_pair's_order": {"agree": 2, "disagree": 0, "too_close_to_tell": 1}}, "PBE0-D3(BJ) against ωB97M-V": {"on_each_member's_sign": {"agree": 3, "disagree": 0}, "on_each_pair's_order": {"agree": 2, "disagree": 0, "too_close_to_tell": 1}, "mean_difference": 0.123, "mean_absolute_difference_as_percent_of_the_mean_size": 1.4, "mean_absolute_difference_in_changes_between_members_as_percent_of_their_mean_size": 27.1}, "r²SCAN-D4 against ωB97M-V": {"on_each_member's_sign": {"agree": 3, "disagree": 0}, "on_each_pair's_order": {"agree": 2, "disagree": 0, "too_close_to_tell": 1}, "mean_difference": 0.11, "mean_absolute_difference_as_percent_of_the_mean_size": 1.4, "mean_absolute_difference_in_changes_between_members_as_percent_of_their_mean_size": 41.4}, "B2GP-PLYP-D3(BJ) against ωB97M-V": {"on_each_member's_sign": {"agree": 3, "disagree": 0}, "on_each_pair's_order": {"agree": 2, "disagree": 0, "too_close_to_tell": 1}, "mean_difference": 0.22, "mean_absolute_difference_as_percent_of_the_mean_size": 2.6, "mean_absolute_difference_in_changes_between_members_as_percent_of_their_mean_size": 44.3}, "CCSD(T) against ωB97M-V": {"on_each_member's_sign": {"agree": 2, "disagree": 0}, "on_each_pair's_order": {"agree": 1, "disagree": 0}, "mean_difference": 0.175, "mean_absolute_difference_as_percent_of_the_mean_size": 2.1, "mean_absolute_difference_in_changes_between_members_as_percent_of_their_mean_size": 21.3}}}, {"quantity": "the adiabatic ionisation energy, in eV", "methods_and_checks": ["Single points in PySCF, in a triple-zeta basis with diffuse functions (quadruple zeta for CCSD(T)), on ωB97X-D3(BJ) structures, with a shared spin–orbit shift and, unless the value is vertical, zero-point energy. A member may never have been made. Each ion has the lowest form that any start reached. Other isomers weren't searched for, and may lie lower. The check that follows covers only the members that are marked as within it. On 23 measured adiabatic ionisation energies of transition metals' compounds (small oxides, carbonyls, Cp compounds and three monofluorides), ωB97M-V is off by a mean of 0.22 eV (2.9%), which passes the limit of 5% that was set beforehand, as do its trends."], "members": [{"member": "Mo(CO)3", "note": "It's within the check. ωB97M-V is 0.37 eV from CCSD(T) for this value, so the main value is unsure.", "ωB97M-V": 7.71, "PBE0-D3(BJ)": 8.08, "r²SCAN-D4": 8.21, "B2GP-PLYP-D3(BJ)": 8.25, "CCSD(T)": 8.09}, {"member": "MoCl(CO)3", "ωB97M-V": 8.14, "PBE0-D3(BJ)": 8.42, "r²SCAN-D4": 8.52, "B2GP-PLYP-D3(BJ)": 8.51, "CCSD(T)": 8.37}, {"member": "MoCl2(CO)3", "note": "The methods disagree on the spin of MoCl2(CO)3: the triplet is lower in ωB97M-V, by up to 0.08 eV. The relaxed MoCl2(CO)3 is taken as the singlet in every method.", "ωB97M-V": 8.02, "PBE0-D3(BJ)": 8.35, "r²SCAN-D4": 8.45, "B2GP-PLYP-D3(BJ)": 8.29}], "agreement": {"margin": 0.05, "all methods": {"on_each_member's_sign": {"agree": 3, "disagree": 0}, "on_each_pair's_order": {"agree": 2, "disagree": 0, "too_close_to_tell": 1}}, "PBE0-D3(BJ) against ωB97M-V": {"on_each_member's_sign": {"agree": 3, "disagree": 0}, "on_each_pair's_order": {"agree": 3, "disagree": 0}, "mean_difference": 0.327, "mean_absolute_difference_as_percent_of_the_mean_size": 4.1, "mean_absolute_difference_in_changes_between_members_as_percent_of_their_mean_size": 20.9}, "r²SCAN-D4 against ωB97M-V": {"on_each_member's_sign": {"agree": 3, "disagree": 0}, "on_each_pair's_order": {"agree": 3, "disagree": 0}, "mean_difference": 0.437, "mean_absolute_difference_as_percent_of_the_mean_size": 5.5, "mean_absolute_difference_in_changes_between_members_as_percent_of_their_mean_size": 27.9}, "B2GP-PLYP-D3(BJ) against ωB97M-V": {"on_each_member's_sign": {"agree": 3, "disagree": 0}, "on_each_pair's_order": {"agree": 2, "disagree": 0, "too_close_to_tell": 1}, "mean_difference": 0.393, "mean_absolute_difference_as_percent_of_the_mean_size": 4.9, "mean_absolute_difference_in_changes_between_members_as_percent_of_their_mean_size": 62.8}, "CCSD(T) against ωB97M-V": {"on_each_member's_sign": {"agree": 2, "disagree": 0}, "on_each_pair's_order": {"agree": 1, "disagree": 0}, "mean_difference": 0.305, "mean_absolute_difference_as_percent_of_the_mean_size": 3.8, "mean_absolute_difference_in_changes_between_members_as_percent_of_their_mean_size": 34.9}}}, {"quantity": "the adiabatic electron affinity, in eV", "methods_and_checks": ["Single points in PySCF, in a triple-zeta basis with diffuse functions (quadruple zeta for CCSD(T)), on ωB97X-D3(BJ) structures, with a shared spin–orbit shift and, unless the value is vertical, zero-point energy. A member may never have been made. Each ion has the lowest form that any start reached. Other isomers weren't searched for, and may lie lower. The check that follows covers only the members that are marked as within it. On 36 measured adiabatic electron affinities of transition metals' compounds (mostly oxides and carbonyls, with only two halides), ωB97M-V is off by a mean of 0.20 eV (9.8%), which passes the limit of 12% that was set beforehand, as do its trends."], "members": [{"member": "Mo(CO)3", "note": "It's within the check.", "ωB97M-V": 1.08, "PBE0-D3(BJ)": 1.28, "r²SCAN-D4": 1.35, "B2GP-PLYP-D3(BJ)": 1.33, "CCSD(T)": 1.36}, {"member": "MoCl(CO)3", "ωB97M-V": 3.22, "PBE0-D3(BJ)": 3.45, "r²SCAN-D4": 3.51, "B2GP-PLYP-D3(BJ)": 3.69, "CCSD(T)": 3.57}, {"member": "MoCl2(CO)3", "note": "The methods disagree on the spin of MoCl2(CO)3: the triplet is lower in ωB97M-V, by up to 0.08 eV. The relaxed MoCl2(CO)3 is taken as the singlet in every method.", "ωB97M-V": 3.15, "PBE0-D3(BJ)": 3.27, "r²SCAN-D4": 3.33, "B2GP-PLYP-D3(BJ)": 3.33}], "agreement": {"margin": 0.05, "all methods": {"on_each_member's_sign": {"agree": 3, "disagree": 0}, "on_each_pair's_order": {"agree": 3, "disagree": 0}}, "PBE0-D3(BJ) against ωB97M-V": {"on_each_member's_sign": {"agree": 3, "disagree": 0}, "on_each_pair's_order": {"agree": 3, "disagree": 0}, "mean_difference": 0.183, "mean_absolute_difference_as_percent_of_the_mean_size": 7.4, "mean_absolute_difference_in_changes_between_members_as_percent_of_their_mean_size": 5.1}, "r²SCAN-D4 against ωB97M-V": {"on_each_member's_sign": {"agree": 3, "disagree": 0}, "on_each_pair's_order": {"agree": 3, "disagree": 0}, "mean_difference": 0.247, "mean_absolute_difference_as_percent_of_the_mean_size": 9.9, "mean_absolute_difference_in_changes_between_members_as_percent_of_their_mean_size": 5.1}, "B2GP-PLYP-D3(BJ) against ωB97M-V": {"on_each_member's_sign": {"agree": 3, "disagree": 0}, "on_each_pair's_order": {"agree": 3, "disagree": 0}, "mean_difference": 0.3, "mean_absolute_difference_as_percent_of_the_mean_size": 12.1, "mean_absolute_difference_in_changes_between_members_as_percent_of_their_mean_size": 13.6}, "CCSD(T) against ωB97M-V": {"on_each_member's_sign": {"agree": 2, "disagree": 0}, "on_each_pair's_order": {"agree": 1, "disagree": 0}, "mean_difference": 0.315, "mean_absolute_difference_as_percent_of_the_mean_size": 14.7, "mean_absolute_difference_in_changes_between_members_as_percent_of_their_mean_size": 3.3}}}, {"quantity": "the peak of the total cross section for ionisation by electrons, in Å²", "methods_and_checks": ["The binary-encounter-Bethe (BEB) model, on PySCF's Hartree–Fock orbitals with its threshold moved to DFT's ionisation energy, or on G₀W₀'s levels from ωB97X-D3(BJ). Both have core potentials beyond Ne. On 1 measured peak cross section of a transition metal's compound, BEB on Hartree–Fock's levels is off by 0.30 Å² (2.0%), but that is too few to judge."], "members": [{"member": "Mo(CO)3", "BEB on Hartree–Fock's levels": 14.1, "BEB on G₀W₀'s levels": 16.1}, {"member": "MoCl(CO)3", "BEB on Hartree–Fock's levels": 15.0, "BEB on G₀W₀'s levels": 17.7}, {"member": "MoCl2(CO)3", "note": "The methods disagree on the spin of MoCl2(CO)3: the triplet is lower in ωB97M-V, by up to 0.08 eV. The relaxed MoCl2(CO)3 is taken as the singlet in every method.", "BEB on Hartree–Fock's levels": 17.7, "BEB on G₀W₀'s levels": 20.8}], "agreement": {"BEB on G₀W₀'s levels against BEB on Hartree–Fock's levels": {"on_each_member's_sign": {"agree": 3, "disagree": 0}, "on_each_pair's_order": {"agree": 3, "disagree": 0}, "mean_difference": 2.6, "mean_absolute_difference_as_percent_of_the_mean_size": 16.7, "mean_absolute_difference_in_changes_between_members_as_percent_of_their_mean_size": 30.6}}}, {"quantity": "the mean static electronic polarisability, in Å³", "methods_and_checks": ["ωB97M-V without its VV10 term, in PySCF, with all electrons in x2c-TZVPPall and diffuse functions. The polarisability is the electronic part alone, from the dipole in small static fields. The check that follows covers only the members that are marked as within it. On 16 measured polarisabilities (of hydrides, halides, three metallocenes and OsO4), ωB97M-V is off by a mean of 0.31 Å³ (3.6%), which passes the limit of 6% that was set beforehand, as do its trends."], "members": [{"member": "Mo(CO)3", "ωB97M-V": 12.7}, {"member": "MoCl(CO)3", "ωB97M-V": 15.5}, {"member": "MoCl2(CO)3", "note": "The methods disagree on the spin of MoCl2(CO)3: the triplet is lower in ωB97M-V, by up to 0.08 eV. The relaxed MoCl2(CO)3 is taken as the singlet in every method.", "ωB97M-V": 17.5}]}]}